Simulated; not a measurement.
{"formula": "MgCoGa", "space_group": "Pmmm", "property": "Bader charges", "method": {"name": "r²SCAN, with Bader's analysis of the density", "program": "our DFT code", "known_error": "In our tests on over 100 crystals, our DFT code's and VASP's mean charges of an element differed by 0.01 e in the median, and by about 0.3 e at most, in perchlorates, where our DFT code's match a calculation with all the electrons."}, "notes": ["A Bader charge is not an oxidation state: in a salt it's usually smaller, and in an alloy it also counts how the atoms share the space.", "Our own script averages the atoms' charges, and gives any maximum of the density on a bond between two like atoms of a non-metal or metalloid to those atoms.", "Electrons between the atoms, as in an electride, count as an atom's unless the density has a maximum there.", "The remaining notes are on the crystal's structure and ground state.", "r²SCAN puts the magnetic metals Cr, Fe and Co too low in energy beside many of their compounds, so one that has been made can seem unstable, most of all where that element is among its competing phases.", "r²SCAN can give a metal moments that are too large, or that the real one lacks, and can choose the wrong order."], "structure": {"cell": {"a": 2.776, "b": 3.92, "c": 4.528}, "sites": [["Mg", "1a", 0, 0, 0], ["Co", "1d", 0.5, 0, 0.5], ["Ga", "1g", 0, 0.5, 0.5]], "relaxed_in": "r²SCAN", "starting_structure": "a calculated one from the Alexandria database"}, "values": {"mean_charges_e": {"Mg": 1.47, "Co": -1.24, "Ga": -0.23}, "mean_basin_volumes_Å3": {"Mg": 7.5, "Co": 21.6, "Ga": 20.2}}, "ground_state": {"method": "r²SCAN", "program": "our DFT code", "energy_above_hull_meV_per_atom": 92, "magnetic_order": "antiferromagnetic"}, "notes_on_the_results": {"notes": ["The remaining notes are on the crystal's structure and ground state.", "The crystal lies 92 meV per atom above another structure of this formula, one from OQMD in space group Imma."]}, "run_times": {"this_property": ["Our DFT code, r²SCAN single point with Bader charges (6 atoms, 10×10×10 k-mesh, spin-polarised): 15 s on 16 vCPUs (Intel Xeon)."]}}